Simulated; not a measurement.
{"formula": "Hf2MnPt", "space_group": "P4/mmm", "property": "magnetic ground state among collinear orders", "method": {"name": "r²SCAN", "program": "dft", "known_error": "On metals of V to Ni other than oxides and halides in our tests, it told rightly whether a magnet has a net moment or is an antiferromagnet in 82 of 96, made strong magnets' net moments 14% too large on average, and gave moments to 13 of 22 that have no magnetic order. Its competing phases and elements may have used any of our builds. Put on one zero, their energies agreed within 0.13 meV per atom in nine of ten, but about one magnetic run in fifty ended in another state."}, "notes": ["The values leave out spin–orbit coupling."], "structure": {"cell": {"a": 3.261, "c": 6.327}, "sites": [["Hf", "2g", 0, 0, 0.2375], ["Mn", "1c", 0.5, 0.5, 0], ["Pt", "1d", 0.5, 0.5, 0.5]], "relaxed_in": "r²SCAN", "starting_structure": "a calculated one from the Alexandria database"}, "values": {"magnetic_order": "none", "kind_of_order_is_decided_in_this_method": true, "net_moment_μB_per_formula_unit": 0.0}, "ground_state": {"method": "r²SCAN", "program": "dft", "energy_above_hull_meV_per_atom": 94}, "notes_on_the_results": {"notes": ["This is the lowest state found from 11 collinear starts. With the two compared states relaxed and with the full k-points, this state lies 101 meV per Mn below parallel spins."]}}